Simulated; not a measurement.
{"formula": "Sr2AuP", "space_group": "P2_1/m", "property": "band gap", "method": {"name": "HSE06, without phonons or spin–orbit coupling, but for the values that name the coupling", "program": "dft", "known_error": "In our tests on 150 semiconductors to which it gave 1 to 4 eV, HSE06 missed the measured gap by 0.3 eV on average, and was up to about 1 eV too narrow in ionic ones."}, "notes": ["HSE06's band edges were sought on its k-mesh, at points where the ground state's bands lie at or near their edges, and where its own levels pointed to a narrower gap. So a place that symmetry doesn't fix is usually taken from those bands, and is only rough.", "The change that spin–orbit coupling makes to the gap is from HSE06 made self-consistent with it.", "Coordinates of k are in the reciprocal axes of the conventional cell."], "values": {"band_gap_eV": 1.22, "gap_type": "indirect, but nearly direct", "valence_top_at": "near k = (0.38, 0.01, 0.3)", "conduction_bottom_at": "near k = (0.16, 0, −0.56)", "least_direct_gap_eV": 1.25, "least_direct_gap_at": "near k = (0.16, 0, −0.56)", "band_gap_with_spin_orbit_eV": 1.2, "least_direct_gap_with_spin_orbit_eV": 1.22}, "structure": {"cell": {"a": 6.126, "b": 4.659, "c": 8.18, "beta": 109.82}, "sites": [["Sr", "2e", 0.2263, 0.25, 0.4338], ["Sr", "2e", 0.2398, 0.25, 0.9323], ["Au", "2e", 0.6841, 0.25, 0.7945], ["P", "2e", 0.6745, 0.25, 0.295]], "relaxed_in": "r²SCAN+rVV10", "starting_structure": "a calculated one from the Alexandria database"}, "ground_state": {"method": "r²SCAN+rVV10", "program": "dft", "energy_above_hull_meV_per_atom": 37, "band_gap_eV": 0.99, "band_gap_with_spin_orbit_eV": 0.96, "magnetic_order": "none"}, "notes_on_the_results": {"notes": ["At their nearest, the two edges' k-points lie 0.23 Å⁻¹ apart.", "The remaining notes are on the crystal's structure and ground state.", "An estimate puts this formula's other structure higher. It rests on a stored DFT result in the DFT code's r²SCAN, shifted by a fit to the scale of the DFT code's r²SCAN+rVV10. Only the shift depends on a structure that a learned potential relaxed."]}, "run_times": {"this_property": ["HSE06 single point with band energies, 2 runs (8 atoms): 13 s (18 k-points, bands at 3 k-points) and 28 s (72 k-points, bands at 7 k-points) on 16 vCPUs (AMD EPYC).", "HSE06+SOC single point with band energies (8 atoms, 18 k-points, bands at 3 k-points): 55 s on 16 vCPUs (AMD EPYC).", "Together these used 26 vCPU-minutes."]}}